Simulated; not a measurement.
{"formula": "Ag5BiS5", "space_group": "C2/m", "property": "Bader charges", "method": {"name": "r²SCAN, with Bader's analysis of the density", "program": "our DFT code", "known_error": "In our tests on over 100 crystals, our DFT code's and VASP's mean charges of an element differed by 0.01 e in the median, and by about 0.3 e at most, in perchlorates, where our DFT code's match a calculation with all the electrons."}, "notes": ["Sites are numbered by element in the order of the structure's list, and are given only where an element's atoms differ by 0.05 e or more.", "A Bader charge is not an oxidation state: in a salt it's usually smaller, and in an alloy it also counts how the atoms share the space.", "Our own script averages the atoms' charges, and gives any maximum of the density on a bond between two like atoms of a non-metal or metalloid to those atoms.", "Electrons between the atoms, as in an electride, count as an atom's unless the density has a maximum there.", "The values leave out spin–orbit coupling."], "structure": {"cell": {"a": 11.975, "b": 5.294, "c": 7.613, "beta": 108.48}, "sites": [["Ag", "2a", 0, 0, 0], ["Ag", "4i", 0.3378, 0, 0.6816], ["Ag", "4i", 0.3445, 0, 0.1602], ["Bi", "2c", 0, 0, 0.5], ["S", "2d", 0, 0.5, 0.5], ["S", "4i", 0.1556, 0, 0.3021], ["S", "4i", 0.1749, 0, 0.8414]], "relaxed_in": "r²SCAN", "starting_structure": "a calculated one from the Alexandria database"}, "values": {"mean_charges_e": {"Ag": 0.47, "Bi": 1.41, "S": -0.76}, "charges_of_unlike_sites_e": {"S1": -0.82, "S2": -0.76, "S3": -0.72}, "mean_basin_volumes_Å3": {"Ag": 20.2, "Bi": 19.4, "S": 21.7}}, "ground_state": {"method": "r²SCAN", "program": "our DFT code", "energy_above_hull_meV_per_atom": 83, "magnetic_order": "none"}, "run_times": {"this_property": ["Our DFT code, r²SCAN single point with Bader charges (11 atoms, 450 k-points): 16 s on 16 vCPUs (AMD EPYC)."]}}